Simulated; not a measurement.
{"formula": "Gd4Ga2O9", "space_group": "P2_1/c", "property": "band gap", "method": {"name": "HSE06, without phonons or spin–orbit coupling", "program": "dft", "known_error": "In our tests on crystals other than halides to which it gave 4 to 6 eV, HSE06 missed 14 measured band gaps by 0.4 eV on average, nearly always too narrow, and 28 edges of absorption by as much, either way."}, "notes": ["HSE06 with spin–orbit coupling isn't set up here for magnets.", "The remaining notes are on the crystal's structure and ground state.", "r²SCAN can choose the wrong magnetic order, or give one to a crystal that really has none."], "caution": "The crystal's structure or ground state is in some doubt; see the notes after the results.", "structure": {"cell": {"a": 7.505, "b": 10.684, "c": 11.408, "beta": 108.21}, "sites": [["Gd", "4e", 0.0839, 0.1156, 0.4093], ["Gd", "4e", 0.235, 0.6141, 0.7175], ["Gd", "4e", 0.2756, 0.0953, 0.8021], ["Gd", "4e", 0.4083, 0.631, 0.0593], ["Ga", "4e", 0.0851, 0.6777, 0.3877], ["Ga", "4e", 0.4488, 0.1725, 0.122], ["O", "4e", 0.0226, 0.5221, 0.3224], ["O", "4e", 0.0342, 0.2285, 0.7487], ["O", "4e", 0.1153, 0.7378, 0.5422], ["O", "4e", 0.189, 0.0044, 0.6048], ["O", "4e", 0.317, 0.2365, 0.9726], ["O", "4e", 0.32, 0.7314, 0.3848], ["O", "4e", 0.335, 0.0016, 0.3923], ["O", "4e", 0.4326, 0.0052, 0.142], ["O", "4e", 0.4773, 0.2417, 0.7675]], "relaxed_in": "r²SCAN", "starting_structure": "a calculated one from the Materials Project"}, "values": {"band_gap_eV": 5.23, "gap_type": "direct", "valence_top_at": "Γ", "conduction_bottom_at": "Γ", "least_direct_gap_eV": 5.23, "band_gap_with_spin_orbit_eV": null}, "ground_state": {"method": "r²SCAN", "program": "dft", "energy_above_hull_meV_per_atom": 27, "band_gap_eV": 4.13, "magnetic_order": "antiferromagnetic", "kind_of_order_is_decided_in_this_method": false}, "notes_on_the_results": {"notes": ["The remaining notes are on the crystal's structure and ground state.", "The magnetic order is undecided, since the lowest states are too close to rank with confidence."]}, "run_times": {"this_property": ["HSE06 single point with band energies (60 atoms, 6 k-points, bands at 1 k-point, spin-polarised): 6.4 min on 32 vCPUs (Intel Xeon)."]}}